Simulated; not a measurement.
{"formula": "MnGe2", "space_group": "C2/m", "property": "electric field gradients and quadrupole couplings", "method": {"name": "r²SCAN", "program": "dft", "known_error": "In our tests on 74 crystals, none a known magnet or with a U, 83 quadrupole couplings lay typically 10% from the measured ones, but small ones can be far off, and in four salts with nearly degenerate d orbitals Fe's Mössbauer splittings were mostly 1.6 to 3 times too large."}, "notes": ["The gradients are for atoms at rest. Vzz is the tensor's principal value of largest size. A coupling is the size of eQVzz/h, for the isotope's tabulated quadrupole moment Q (Stone, IAEA, INDC(NDS)-0833, 2021). A site's number counts its element's sites in the structure's order.", "The gradients are those of the magnetic state, whose order, uneven filling of the orbitals or slight distortion can give a site a gradient or an asymmetry that the structure's symmetry forbids. Where it makes a site's atoms differ, the largest is given. An NQR line leaves out the hyperfine field of that order, which would split it.", "The remaining notes are on the crystal's structure and ground state.", "r²SCAN can give a metal moments that are too large, or that the real one lacks, and can choose the wrong order."], "caution": "Some of these results are doubtful; see the notes after them.", "structure": {"cell": {"a": 8.771, "b": 3.472, "c": 7.348, "beta": 119.4}, "sites": [["Mn", "4i", 0.1508, 0, 0.1886], ["Ge", "4i", 0.1624, 0, 0.5513], ["Ge", "4i", 0.4029, 0, 0.1029]], "relaxed_in": "r²SCAN", "starting_structure": "a calculated one from the Alexandria database"}, "values": {"sites": {"Mn": {"Vzz_1e21_V_per_m2": -2.73, "asymmetry": 0.03, "Vzz_axis": "at 45° to its shortest bond (to Ge)", "isotope": "55Mn", "quadrupole_coupling_size_MHz": 21.8, "highest_NQR_line_MHz": 6.55}, "Ge1": {"Vzz_1e21_V_per_m2": -6.74, "asymmetry": 0.84, "isotope": "73Ge", "quadrupole_coupling_size_MHz": 31.9, "highest_NQR_line_MHz": 5.0}, "Ge2": {"Vzz_1e21_V_per_m2": 4.59, "asymmetry": 0.08, "isotope": "73Ge", "quadrupole_coupling_size_MHz": 21.7, "highest_NQR_line_MHz": 3.62}}}, "ground_state": {"method": "r²SCAN", "program": "dft", "energy_above_hull_meV_per_atom": 203, "magnetic_order": "antiferromagnetic"}, "notes_on_the_results": {"notes": ["By Löwdin's projections, Mn's d orbitals hold 5.79 electrons, and dxy + dx²−y² − (dxz + dyz)/2 − dz² is −0.06, with z along the axis of Vzz. These counts move charge from anions to cations, so they compare only between sites with like neighbours, and to about 0.03 electron. A positive imbalance makes Vzz more positive, but uneven p orbitals, which aren't counted, often outweigh it.", "At Ge1 and Ge2, a coarser mesh of k-points may change the gradient by up to a quarter, or by 0.04 × 10²¹ V/m² where it is small.", "Where the asymmetry is near 1, Vzz's sign and axis say little.", "The remaining notes are on the crystal's structure and ground state.", "Another structure of this formula, one from the Materials Project in space group I4/mcm, lies 31 meV per atom below the crystal."]}, "run_times": {"this_property": ["r²SCAN single point with electric field gradients, 2 runs (12 atoms, spin-polarised): 54 s (480 k-points) and 1.7 min (960 k-points) on 16 vCPUs (AMD EPYC).", "r²SCAN single point (12 atoms, 480 k-points, spin-polarised): 72 s on 16 vCPUs (AMD EPYC).", "Together these used 61 vCPU-minutes."]}}